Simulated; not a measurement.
{"material": "Ta₂Co on H-terminated diamond(111)", "family": "contacts to diamond", "design": {"semiconductor": "diamond", "face": "(111)", "contact": "Ta2Co", "termination": "H"}, "name": "Ta₂Co on H-terminated diamond(111)", "semiconductor": "diamond", "semiconductor_face": "(111)", "contact": "Ta2Co", "contact_structure": "relaxed from COD 1524529", "contact_space_group": "I4/mcm", "spin": "none, so any magnetic order is left out", "terminating_element": "H", "segregated_element": null, "method": "Periodic cells of alternating semiconductor and contact, each with two interfaces and its own orientation of the contact, which takes the strain. The learned potential PET-MAD chose each cell's endings and arrangement. Our DFT code then relaxed all but the semiconductor's middle in r²SCAN (PAW, 480 eV). A barrier joins r²SCAN's Fermi level to the bulk's HSE06 band edges through the electrostatic potential in that middle, with spin–orbit coupling in the valence edge. It and the interface energy are means of the cell's two interfaces. The interface energy is against the bulk semiconductor and the strained contact, whose strain energy is the learned potential's, at the chemical potentials given, which are in the middle of any range that is left free, and against the pure element for any added atoms. That with no reservoir has each cell at the potentials that favour it least, of those that the two crystals allow. A relaxation has settled once its forces are under 0.12 eV/Å and the next step promises under 0.03 eV, or once they are under 0.35 eV/Å and two steps have gained under 0.03 eV.", "check_against_measurements": {"summary": "This method failed its comparison with measurements on such contacts. Against published hole barriers of 38 contacts on bare or terminated diamond, it was 0.62 eV off (root mean square), and 0.31 eV too high on average. The difference between two contacts or terminations was 0.66 eV off, which ties with the 0.67 eV of predicting none. Compounds and interface energies are unchecked. That comparison came before terminated faces were made to keep their order, and a rerun of most of those cases was no better. The calculated gap is 5.30 eV, against a measured 5.47 (as quoted by Baumann and Nemanich, Journal of Applied Physics 83, 2072, 1998). So these values are this method's, and aren't known to be a real contact's.", "properties": {}}, "notes": ["with one cell, the barrier is that of the arrangement found, and another search could give a different one", "every interface is clean and at 0 K; the search lets the outer 3 to 4 Å of each crystal mix, which for a reactive metal can take up most or all of the contact, as that may be only 11 Å thick", "the search is short and can miss the lowest arrangement, and the barriers have no image lowering or band bending", "the k-mesh is shifted to leave out the zone's centre, so states at a band's very edge aren't sampled; a negative barrier means that the Fermi level lies in the band, and its size is rough", "VASP supplied the band edges' small steps from the k-mesh to the true extrema, and the spin–orbit shift", "each face has one terminating atom for each of its outer atoms, and the search favoured arrangements that keep that layer on it under the contact"], "electron_barrier_eV": 4.21, "hole_barrier_eV": 1.09, "hse06_band_gap_eV": 5.3, "interface_energy_J_per_m2": 1.64, "interface_energy_with_no_reservoir_J_per_m2": 1.75, "values_are": "means over the cells", "cells_without_a_result": 0, "barrier_standard_error_eV": 0.14, "barrier_standard_error_is": "from the 0.14 eV by which such a contact's cells usually scatter", "chemical_potentials_against_the_elements_eV": {"C": 0.0, "Ta": -0.14, "Co": -0.28}, "cells": [{"contact_face": "(110)", "contact_strains_percent": [1.4, 1.4], "area_angstrom2": 22.0, "formula": "C80H8Co8Ta14", "electron_barrier_eV": 4.21, "hole_barrier_eV": 1.09, "interface_energy_J_per_m2": 1.64, "k_mesh": [6, 6, 1], "largest_force_eV_per_angstrom": 0.252, "relaxation_settled": true, "thickest_mixed_layer_angstrom": 0.0, "contact_atoms": 22, "contact_atoms_over_3.6_angstrom_from_the_semiconductors": 20, "structure_from_the_learned_potential": {"lattice_angstrom": [[5.035, 0.0, 0.0], [-2.518, 4.361, 0.0], [-0.021, -1.485, 39.684]], "species": ["Ta", "Ta", "Ta", "Co", "Co", "Ta", "H", "H", "H", "H", "C", "C", "C", "C", "C", "C", "C", "C", "C", "C", "C", "C", "C", "C", "C", "C", "C", "C", "C", "C", "C", "C", "C", "C", "C", "C", "C", "C", "C", "C", "C", "C", "C", "C", "C", "C", "C", "C", "C", "C", "C", "C", "C", "C", "C", "C", "C", "C", "C", "C", "C", "C", "C", "C", "C", "C", "C", "C", "C", "C", "C", "C", "C", "C", "C", "C", "C", "C", "C", "C", "C", "C", "C", "C", "C", "C", "C", "C", "C", "C", "H", "H", "H", "H", "Ta", "Co", "Co", "Ta", "Ta", "Ta", "Ta", "Co", "Co", "Ta", "Ta", "Ta", "Ta", "Co", "Co", "Ta"], "cartesian_positions_angstrom": [[-0.041, 1.491, -16.625], [2.54, 2.905, -16.628], [2.508, 0.021, -15.293], [5.022, 0.023, -14.507], [1.248, 2.203, -14.506], [3.765, 2.201, -14.005], [-1.256, 2.177, -11.619], [2.517, -0.004, -11.609], [1.263, 2.178, -11.608], [0.005, -0.003, -11.605], [2.518, -0.006, -10.508], [1.258, 2.174, -10.503], [0.004, -0.002, -10.5], [-1.254, 2.176, -10.487], [3.778, 0.72, -10.024], [2.518, 2.901, -10.025], [0.005, 2.902, -10.018], [1.264, 0.723, -10.019], [0.003, 2.907, -8.467], [3.778, 0.724, -8.476], [1.261, 0.725, -8.473], [2.521, 2.903, -8.473], [2.521, 1.45, -7.96], [1.265, 3.632, -7.964], [-1.258, 3.63, -7.959], [-0.0, 1.45, -7.96], [-1.259, 3.626, -6.418], [1.26, 3.628, -6.42], [2.52, 1.449, -6.42], [-0.001, 1.448, -6.421], [3.778, 2.172, -5.899], [2.519, 4.357, -5.906], [0.0, 4.356, -5.909], [1.259, 2.172, -5.906], [-1.256, 2.177, -4.359], [0.004, 0.001, -4.369], [1.26, 2.178, -4.366], [2.52, -0.001, -4.372], [1.264, 0.724, -3.85], [0.004, 2.909, -3.852], [3.778, 0.721, -3.849], [2.519, 2.907, -3.853], [1.259, 0.727, -2.313], [0.0, 2.907, -2.313], [3.777, 0.727, -2.313], [2.518, 2.907, -2.313], [2.518, 1.454, -1.799], [1.259, 3.634, -1.799], [0.0, 1.454, -1.799], [-1.259, 3.634, -1.799], [2.518, 1.454, -0.257], [1.259, 3.634, -0.257], [0.0, 1.454, -0.257], [-1.259, 3.634, -0.257], [-1.259, 2.18, 0.257], [-2.518, 4.361, 0.257], [1.259, 2.18, 0.257], [0.0, 4.361, 0.257], [-1.259, 2.18, 1.799], [-2.518, 4.361, 1.799], [1.259, 2.18, 1.799], [0.0, 4.361, 1.799], [0.0, 2.907, 2.313], [1.259, 0.727, 2.313], [2.518, 2.907, 2.313], [3.777, 0.727, 2.313], [-0.001, 2.906, 3.849], [1.256, 0.727, 3.851], [2.52, 2.905, 3.848], [3.779, 0.73, 3.852], [1.26, 3.633, 4.36], [0.0, 1.455, 4.365], [2.517, 1.451, 4.36], [-1.258, 3.634, 4.364], [1.26, 3.636, 5.902], [2.521, 1.454, 5.901], [-0.0, 1.455, 5.903], [-1.257, 3.633, 5.907], [1.261, 2.18, 6.412], [3.778, 2.179, 6.422], [0.003, 4.363, 6.415], [0.001, 0.003, 6.416], [1.262, 2.182, 7.958], [0.001, 4.364, 7.961], [-1.256, 2.185, 7.971], [0.004, -0.001, 7.963], [3.779, 0.727, 8.432], [2.518, 2.909, 8.45], [0.006, 2.912, 8.446], [1.26, 0.728, 8.446], [2.516, 2.91, 9.556], [0.007, 2.907, 9.548], [1.255, 0.739, 9.552], [3.78, 0.734, 9.565], [3.751, 0.717, 11.937], [1.221, 0.726, 12.436], [2.477, 2.896, 12.437], [-0.038, 2.903, 13.222], [2.518, 1.419, 14.56], [4.969, 0.006, 14.56], [-0.032, 2.894, 15.953], [2.483, 2.895, 16.684], [1.223, 0.715, 16.686], [3.744, 0.713, 17.405], [-1.254, 3.597, 18.807], [1.188, 2.189, 18.808], [3.746, 0.712, 20.212], [1.226, 0.715, 20.926], [2.484, 2.895, 20.927], [-0.032, 2.893, 21.664]]}, "structure_relaxed_in_r2scan": {"lattice_angstrom": [[5.035, 0.0, 0.0], [-2.518, 4.361, 0.0], [-0.016, -1.484, 39.778]], "species": ["Ta", "Ta", "Ta", "Co", "Co", "Ta", "H", "H", "H", "H", "C", "C", "C", "C", "C", "C", "C", "C", "C", "C", "C", "C", "C", "C", "C", "C", "C", "C", "C", "C", "C", "C", "C", "C", "C", "C", "C", "C", "C", "C", "C", "C", "C", "C", "C", "C", "C", "C", "C", "C", "C", "C", "C", "C", "C", "C", "C", "C", "C", "C", "C", "C", "C", "C", "C", "C", "C", "C", "C", "C", "C", "C", "C", "C", "C", "C", "C", "C", "C", "C", "C", "C", "C", "C", "C", "C", "C", "C", "C", "C", "H", "H", "H", "H", "Ta", "Co", "Co", "Ta", "Ta", "Ta", "Ta", "Co", "Co", "Ta", "Ta", "Ta", "Ta", "Co", "Co", "Ta"], "cartesian_positions_angstrom": [[-0.044, 1.489, -16.701], [2.534, 2.908, -16.701], [2.504, 0.018, -15.397], [5.021, 0.017, -14.56], [1.245, 2.199, -14.559], [3.764, 2.198, -14.084], [-1.261, 2.184, -11.614], [2.516, 0.002, -11.613], [1.253, 2.177, -11.616], [-0.005, -0.001, -11.621], [2.514, 0.004, -10.51], [1.254, 2.182, -10.511], [-0.005, 0.002, -10.516], [-1.26, 2.183, -10.492], [3.774, 0.727, -10.019], [2.514, 2.91, -10.023], [-0.001, 2.912, -10.017], [1.253, 0.727, -10.022], [-0.004, 2.901, -8.466], [3.776, 0.727, -8.467], [1.259, 0.726, -8.473], [2.515, 2.907, -8.473], [2.515, 1.455, -7.958], [1.256, 3.631, -7.96], [-1.262, 3.633, -7.962], [0.002, 1.448, -7.954], [-1.259, 3.633, -6.42], [1.256, 3.635, -6.417], [2.518, 1.454, -6.416], [-0.002, 1.455, -6.412], [3.774, 2.182, -5.902], [2.518, 4.359, -5.91], [-0.003, 4.362, -5.904], [1.259, 2.182, -5.905], [-1.261, 2.184, -4.363], [-0.003, -0.0, -4.369], [1.256, 2.18, -4.365], [2.513, 0.003, -4.363], [1.253, 0.728, -3.851], [-0.001, 2.908, -3.853], [3.776, 0.729, -3.854], [2.515, 2.908, -3.853], [1.259, 0.727, -2.313], [0.0, 2.907, -2.313], [3.777, 0.727, -2.313], [2.518, 2.907, -2.313], [2.518, 1.454, -1.799], [1.259, 3.634, -1.799], [0.0, 1.454, -1.799], [-1.259, 3.634, -1.799], [2.518, 1.454, -0.257], [1.259, 3.634, -0.257], [0.0, 1.454, -0.257], [-1.259, 3.634, -0.257], [-1.259, 2.18, 0.257], [-2.518, 4.361, 0.257], [1.259, 2.18, 0.257], [0.0, 4.361, 0.257], [-1.259, 2.18, 1.799], [-2.518, 4.361, 1.799], [1.259, 2.18, 1.799], [0.0, 4.361, 1.799], [0.0, 2.907, 2.313], [1.259, 0.727, 2.313], [2.518, 2.907, 2.313], [3.777, 0.727, 2.313], [0.004, 2.909, 3.853], [1.263, 0.728, 3.851], [2.519, 2.912, 3.853], [3.778, 0.726, 3.852], [1.26, 3.636, 4.37], [0.002, 1.454, 4.367], [2.521, 1.457, 4.367], [-1.255, 3.637, 4.367], [1.258, 3.633, 5.909], [2.517, 1.455, 5.909], [0.0, 1.451, 5.909], [-1.259, 3.635, 5.908], [1.259, 2.18, 6.421], [3.777, 2.182, 6.418], [-0.0, 4.361, 6.421], [-0.001, -0.003, 6.422], [1.256, 2.178, 7.966], [-0.007, 4.356, 7.972], [-1.265, 2.179, 7.967], [-0.002, -0.001, 7.971], [3.772, 0.724, 8.443], [2.511, 2.904, 8.461], [-0.003, 2.9, 8.46], [1.256, 0.728, 8.462], [2.515, 2.9, 9.566], [-0.002, 2.902, 9.564], [1.259, 0.718, 9.567], [3.775, 0.719, 9.562], [3.753, 0.71, 11.973], [1.23, 0.717, 12.444], [2.485, 2.892, 12.445], [-0.032, 2.896, 13.282], [2.517, 1.423, 14.586], [4.974, 0.004, 14.587], [-0.031, 2.895, 16.006], [2.487, 2.894, 16.709], [1.228, 0.714, 16.709], [3.747, 0.714, 17.454], [-1.246, 3.596, 18.829], [1.186, 2.192, 18.83], [3.747, 0.714, 20.205], [1.229, 0.714, 20.951], [2.488, 2.894, 20.951], [-0.03, 2.894, 21.654]]}}], "notes_on_the_results": {"notes": ["the search could add or remove atoms at the chemical potentials given, as if from a reservoir, and the interface energy includes what that gained; had the two crystals been their only source, with pure elements left over, the same cells would give 1.75 J/m², or less if those elements reacted in turn"]}, "run_times": ["structure search with the learned potential PET-MAD (110 atoms): 764 s on 16 vCPUs (AMD EPYC).", "r²SCAN relaxation in our DFT code (110 atoms): 129 s on 16 vCPUs (AMD EPYC).", "r²SCAN single point in our DFT code (110 atoms): 287 s on 16 vCPUs (AMD EPYC)."]}